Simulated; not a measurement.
{"formula": "TiNiRhGe", "space_group": "I-4m2", "property": "magnetic ground state among collinear orders", "method": {"name": "r²SCAN", "program": "dft", "known_error": "On metals of V to Ni other than oxides and halides in our tests, it told rightly whether a magnet has a net moment or is an antiferromagnet in 82 of 96, made strong magnets' net moments 14% too large on average, and gave moments to 13 of 22 that have no magnetic order. Its competing phases and elements may have used any of our builds. Put on one zero, their energies agreed within 0.13 meV per atom in nine of ten, but about one magnetic run in fifty ended in another state."}, "notes": ["The moments are spins alone, and a site's is that within a sphere whose radius is about 0.4 of its atom's shortest bond.", "The polarisation is averaged over about 0.1 eV.", "Moments that are too large can reverse the polarisation's sign, as they do in iron.", "In our tests r²SCAN made most magnetic metals' net moments too large, a few by over half. A weak moment can be several times too large, and even a large one may not be real."], "caution": "Some of these results are doubtful; see the notes after them.", "structure": {"cell": {"a": 3.907, "c": 7.022}, "sites": [["Ti", "2a", 0, 0, 0], ["Ni", "2c", 0, 0.5, 0.25], ["Rh", "2d", 0, 0.5, 0.75], ["Ge", "2b", 0, 0, 0.5]], "relaxed_in": "r²SCAN", "starting_structure": "a calculated one from the Alexandria database"}, "values": {"magnetic_order": "ferromagnetic", "kind_of_order_is_decided_in_this_method": true, "net_moment_μB_per_formula_unit": 1.0, "magnetisation_T": 0.22, "site_moments_μB": {"Ti": 0.16, "Ni": 0.56, "Rh": 0.23, "Ge": 0.05}, "spin_polarisation_at_fermi_level_percent": 24, "list_of_orders": [{"order": "parallel spins", "energy_meV_per_magnetic_atom": 0}, {"order": "spins opposed in half of the Ni–Ni pairs at 3.91 Å and 1/4 at 4.47 Å (0.1 μB on Rh)", "energy_meV_per_magnetic_atom": 38}, {"order": "spins opposed in all of the Ni–Ni pairs at 3.91 Å and half at 4.47 Å (no moment on Rh)", "energy_meV_per_magnetic_atom": 40}, {"order": "spins opposed in half of the Ni–Ni pairs at 3.91 Å and half at 4.47 Å (no moment on Rh)", "energy_meV_per_magnetic_atom": 63}]}, "ground_state": {"method": "r²SCAN", "program": "dft", "energy_above_hull_meV_per_atom": 82}, "notes_on_the_results": {"notes": ["By their coarse meshes of k-points, the list's energies can be several meV off.", "This is the lowest state found from 12 collinear starts. The list's distances and energies, per Ni, are from rougher runs with fewer k-points, on the structure relaxed from parallel spins. With the two compared states relaxed and with the full k-points, the best other state of short period (spins opposed in all of the pairs at 3.91 Å and half at 4.47 Å) lies 41 meV per Ni higher. An order that turns over less often, as with two layers up and two down, or unevenly, as with one spin in four, lies closer to parallel spins, at +38 meV per Ni in the rougher runs, but isn't counted as the best other state. The list leaves out further states, from +64 up."]}}